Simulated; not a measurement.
{"formula": "BaInAlF6", "space_group": "P3m1", "property": "phonon spectrum", "method": {"name": "harmonic phonons by finite displacements in r²SCAN", "program": "The DFT code for the forces and phonopy 4.13 for the interpolation, with our own scripts for the force constants and sums", "known_error": "In our tests of r²SCAN on insulators without moments, the highest optical frequency at Γ, without any longitudinal shift, was typically 1.3% from the measured one (91 crystals) and the entropy at 298 K 1.2% (62), with nine in ten within about 6 and 4%, but one soft polar mode was 30% too low."}, "notes": ["The force constants are from frozen waves at 6 distinct wavevectors, on a superlattice that is at least 11 Å across.", "The LO–TO splitting is from Born charges and ε∞ found by perturbation theory with r²SCAN.", "The optical frequencies at Γ are without the shift of the longitudinal modes.", "The sums over the modes are given whether or not the crystal survives to each temperature, and leave out anharmonicity and thermal expansion.", "An instability between the calculated wavevectors could be missed, as could a weak one to a uniform strain.", "The Debye temperature is that of a Debye spectrum with the same mean frequency, and can lie far from the usual one, which rests on the sound waves.", "The dispersion's lines are in the reciprocal axes of the conventional cell, and run from Γ up to the wave that doubles the primitive cell. A point with * is interpolated, which is least sure for the lowest branches, and can make a real mode imaginary. At ζ = 0 the longitudinal modes have their shift for that direction.", "The remaining notes are on the crystal's structure and ground state.", "The gap of a halide in r²SCAN is typically 25 to 35% too narrow, by our tests."], "structure": {"cell": {"a": 5.639, "c": 4.739}, "sites": [["Ba", "1a", 0, 0, 0], ["In", "1b", "1/3", "2/3", 0.4555], ["Al", "1c", "2/3", "1/3", 0.6624], ["F", "3d", 0.514, 0.486, 0.8815], ["F", "3d", 0.8236, 0.1764, 0.4579]], "relaxed_in": "r²SCAN", "starting_structure": "a calculated one from the Alexandria database"}, "values": {"has_imaginary_modes": false, "highest_frequency_cm-1": 648, "optical_frequencies_at_gamma_cm-1": [71, 75, 75, 83, 83, 88, 97, 102, 102, 210, 210, 240, 290, 290, 305, 353, 372, 372, 382, 382, 532, 555, 577, 577], "highest_longitudinal_frequency_at_gamma_cm-1": 648, "frequencies_at_zone_boundary_cm-1": {"L": [43, 57, 61, 74, 87, 94, 107, 110, 118, 121, 127, 153, 186, 191, 240, 281, 298, 330, 366, 371, 386, 406, 411, 528, 562, 571, 586], "M": [44, 55, 59, 67, 69, 82, 91, 107, 108, 123, 127, 172, 205, 210, 244, 295, 306, 335, 346, 372, 384, 395, 403, 530, 539, 574, 638], "A": [59, 59, 64, 64, 75, 85, 85, 101, 101, 106, 113, 148, 192, 192, 237, 294, 294, 294, 374, 374, 378, 383, 383, 536, 572, 572, 605]}, "dispersion_cm-1": {"(ζ, 0, 0)": {"ζ = 0": [0, 0, 0, 71, 75, 81, 83, 88, 89, 97, 102, 200, 210, 221, 240, 290, 297, 305, 353, 372, 372, 382, 401, 532, 555, 577, 648], "ζ = 1/4*": [30, 33, 60, 72, 73, 84, 86, 92, 98, 104, 112, 192, 208, 214, 242, 293, 306, 316, 349, 371, 383, 386, 401, 531, 548, 576, 643], "ζ = 1/2": [44, 55, 59, 67, 69, 82, 91, 107, 108, 123, 127, 172, 205, 210, 244, 295, 306, 335, 346, 372, 384, 395, 403, 530, 539, 574, 638]}, "(ζ, ζ, 0)": {"ζ = 0": [0, 0, 0, 71, 75, 81, 83, 88, 89, 97, 102, 200, 210, 221, 240, 290, 297, 305, 353, 372, 372, 382, 401, 532, 555, 577, 648], "ζ = 1/3*": [43, 56, 68, 68, 81, 85, 95, 111, 117, 129, 136, 142, 200, 214, 247, 306, 308, 325, 345, 379, 387, 391, 398, 529, 537, 606, 608], "ζ = 1/2": [44, 55, 59, 67, 69, 82, 91, 107, 108, 123, 127, 172, 205, 210, 244, 295, 306, 335, 346, 372, 384, 395, 403, 530, 539, 574, 638]}, "(0, 0, ζ)": {"ζ = 0": [0, 0, 0, 75, 75, 79, 83, 83, 97, 102, 102, 174, 210, 210, 240, 290, 290, 305, 371, 372, 372, 382, 382, 532, 577, 577, 616], "ζ = 1/4": [34, 34, 58, 78, 78, 80, 80, 89, 101, 101, 101, 165, 201, 201, 239, 292, 292, 299, 373, 373, 376, 382, 382, 534, 574, 574, 611], "ζ = 1/2": [59, 59, 64, 64, 75, 85, 85, 101, 101, 106, 113, 148, 192, 192, 237, 294, 294, 294, 374, 374, 378, 383, 383, 536, 572, 572, 605]}}, "density_of_states": {"bin_width_cm-1": 40, "percent_of_modes": [2, 15, 21, 5, 6, 4, 3, 9, 4, 14, 3, 0, 0, 6, 7, 2, 0]}, "mean_frequency_cm-1": 253, "mean_frequency_by_element_cm-1": {"Ba": 83, "In": 75, "Al": 452, "F": 278}, "debye_temperature_of_the_mean_frequency_K": 486, "widest_gap_cm-1": 110, "branch_groups": [{"branches": 14, "range_cm-1": [0, 221], "kinetic_energy_percent": {"F": 53, "Ba": 21, "In": 21}}, {"branches": 1, "range_cm-1": [237, 247], "kinetic_energy_percent": {"F": 100}}, {"branches": 3, "range_cm-1": [281, 336], "kinetic_energy_percent": {"F": 98}}, {"branches": 5, "range_cm-1": [345, 417], "kinetic_energy_percent": {"F": 89, "Al": 10}}, {"branches": 4, "range_cm-1": [527, 648], "kinetic_energy_percent": {"F": 53, "Al": 46}}], "zero_point_energy_meV_per_atom": 47.1, "vibrational_free_energy_meV_per_atom": {"50 K": 46, "100 K": 43, "200 K": 26, "298 K": 0, "600 K": -118, "1000 K": -333}, "vibrational_entropy_J_per_K_mol_atoms": {"50 K": 4.0, "100 K": 10.5, "200 K": 21.2, "298 K": 29.1, "600 K": 45.1, "1000 K": 57.5}, "isochoric_heat_capacity_J_per_K_mol_atoms": {"50 K": 6.8, "100 K": 12.2, "200 K": 18.4, "298 K": 21.3, "600 K": 23.9, "1000 K": 24.5}, "isochoric_specific_heat_at_298_K_J_per_g_K": 0.488, "mean_on_site_force_constant_N_per_m": {"Ba": 71, "In": 49, "Al": 380, "F": 112}, "rms_displacement_along_one_axis_at_298_K_Å": {"Ba": 0.117, "In": 0.136, "Al": 0.098, "F": 0.135}, "rms_displacement_along_one_axis_at_0_K_Å": {"Ba": 0.042, "In": 0.048, "Al": 0.048, "F": 0.069}, "rms_displacement_by_axis_at_298_K_Å": {"Ba": {"c": 0.115, "perpendicular to c": 0.118}, "In": {"c": 0.149, "perpendicular to c": 0.128}, "Al": {"c": 0.114, "perpendicular to c": 0.09}, "F": {"c": 0.145, "perpendicular to c": 0.129}}}, "ground_state": {"method": "r²SCAN", "program": "dft", "energy_above_hull_meV_per_atom": 50, "magnetic_order": "none"}, "notes_on_the_results": {"notes": ["The zone's boundary is listed only where a wave doubles the cell. The softest mode there has 56% of its kinetic energy on In and 41% on Ba. In moves furthest."]}, "run_times": {"this_property": ["r²SCAN single point, 54 runs: from 12 s (9 atoms, 128 k-points) to 33 s (18 atoms, 64 k-points) on 4 vCPUs (AMD EPYC), summing to 23 min.", "r²SCAN single point, 23 runs (36 atoms, 32 k-points): 13 to 20 s each on 16 vCPUs (AMD EPYC), summing to 6.3 min.", "r²SCAN DFPT permittivity and Born charges with their ground state (9 atoms, 80 k-points, further k-points of its own for the field's response): 19 s on 4 vCPUs (AMD EPYC).", "phonopy, phonon spectrum and thermal properties from given force constants (9 atoms): 2 s on 4 vCPUs (AMD EPYC).", "phonopy, phonon density of states from given force constants (9 atoms): 2 s on 4 vCPUs (AMD EPYC).", "phonopy, phonon dispersion from given force constants (9 atoms): 1 s on 4 vCPUs (AMD EPYC).", "Together these used 3.2 vCPU-hours."]}}